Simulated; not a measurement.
{"series": "Core levels of the products of the adsorption of SiH3 on the close-packed faces of bare metals", "what_changes": "the metal", "about": "These values are gathered from the members' own records, and the series may have further members that aren't given here. A pair of members is compared in the methods that have both. The methods disagree on it if two put it in opposite orders, each by more than any stated margin, and it's otherwise too close to tell if one is within that margin. Signs are counted likewise. A percentage is null where the mean size is within the margin. Agreement between methods doesn't show that they're right.", "quantities": [{"quantity": "Si 2p3/2 binding energy from the Fermi level, in eV", "methods_and_checks": ["Plane-wave PAW DFT in VASP 6.6.1, as the difference of total energies with and without a core hole, corrected on a surface for the hole's periodic images. Each functional takes the same structure, which r²SCAN+rVV10 in our DFT code relaxed, mostly from a learned potential's proposal. Each element's binding energies are tied to one measured line, so the functionals' agreement on their size shows little, and it's their changes between members that test them. The runs have a frozen core, and on our test molecules r²SCAN's 2p shifts of Al, Si, P and S were on average 6 to 7% larger than all-electron PySCF's, by up to 0.6 eV, and some metals' were off by as large a share or more. A small shift whose initial- and final-state parts nearly cancel can be off by a larger one. A member with unlike atoms of an element gives the sort that its note names. Unless the quantity names an element, that atom can be of another element from one member to the next, as the one that binds comes first. Outside metals each face has its own zero, its vacuum level, so a change of binding energy between faces includes that of their potentials, and spectra wouldn't show it as it stands. Members can differ in their site and coverage, and their own records have the known errors."], "members": [{"member": "bare Mo(110)", "note": "2p3/2 of Si in SiH, bonded to H, and to 4 Mo of the surface; its sort is unchecked against measurements", "r²SCAN": 98.54, "RPBE": 98.66, "PBEsol": 98.78}, {"member": "bare Ru(0001)", "note": "2p3/2 of Si in SiH, bonded to H, and to 3 Ru of the surface; its sort is unchecked against measurements", "r²SCAN": 98.82, "RPBE": 98.9, "PBEsol": 99.0}, {"member": "bare Rh(111)", "note": "2p3/2 of Si in SiH, bonded to H, and to 3 Rh of the surface; its sort is unchecked against measurements", "r²SCAN": 99.05, "RPBE": 99.13, "PBEsol": 99.23}, {"member": "bare Ir(111)", "note": "2p3/2 of Si in SiH, bonded to H, and to 3 Ir of the surface; its sort is unchecked against measurements", "r²SCAN": 99.78, "RPBE": 99.8, "PBEsol": 99.87}], "agreement": {"margin": 0.1, "all methods": {"on_each_member's_sign": {"agree": 4, "disagree": 0}, "on_each_pair's_order": {"agree": 6, "disagree": 0}}, "RPBE against r²SCAN": {"on_each_member's_sign": {"agree": 4, "disagree": 0}, "on_each_pair's_order": {"agree": 6, "disagree": 0}, "mean_difference": 0.075, "mean_absolute_difference_as_percent_of_the_mean_size": 0.1, "mean_absolute_difference_in_changes_between_members_as_percent_of_their_mean_size": 7.6}, "PBEsol against r²SCAN": {"on_each_member's_sign": {"agree": 4, "disagree": 0}, "on_each_pair's_order": {"agree": 6, "disagree": 0}, "mean_difference": 0.173, "mean_absolute_difference_as_percent_of_the_mean_size": 0.2, "mean_absolute_difference_in_changes_between_members_as_percent_of_their_mean_size": 11.4}}}, {"quantity": "shift from the substrate's own line, of a surface atom that the species has changed, in eV", "methods_and_checks": ["Plane-wave PAW DFT in VASP 6.6.1, as the difference of total energies with and without a core hole, corrected on a surface for the hole's periodic images. Each functional takes the same structure, which r²SCAN+rVV10 in our DFT code relaxed, mostly from a learned potential's proposal. Each element's binding energies are tied to one measured line, so the functionals' agreement on their size shows little, and it's their changes between members that test them. The runs have a frozen core, and on our test molecules r²SCAN's 2p shifts of Al, Si, P and S were on average 6 to 7% larger than all-electron PySCF's, by up to 0.6 eV, and some metals' were off by as large a share or more. A small shift whose initial- and final-state parts nearly cancel can be off by a larger one. A member with unlike atoms of an element gives the sort that its note names. Unless the quantity names an element, that atom can be of another element from one member to the next, as the one that binds comes first. Outside metals each face has its own zero, its vacuum level, so a change of binding energy between faces includes that of their potentials, and spectra wouldn't show it as it stands. Members can differ in their site and coverage, and their own records have the known errors."], "members": [{"member": "bare Mo(110)", "note": "3d5/2 of surface Mo bonded to 10 Mo, and to Si of the species; its sort is unchecked against measurements", "r²SCAN": -0.28, "RPBE": -0.29, "PBEsol": -0.3}, {"member": "bare Ru(0001)", "note": "3d5/2 of surface Ru bonded to H and 9 Ru, and to Si of the species; its sort is unchecked against measurements", "r²SCAN": -0.36, "RPBE": -0.36, "PBEsol": -0.37}, {"member": "bare Rh(111)", "note": "3d5/2 of surface Rh bonded to H and 9 Rh, and to Si of the species; its sort is unchecked against measurements", "r²SCAN": -0.17, "RPBE": -0.2, "PBEsol": -0.24}, {"member": "bare Ir(111)", "note": "4f7/2 of surface Ir bonded to 9 Ir, and to Si of the species; its sort is unchecked against measurements", "r²SCAN": -0.37, "RPBE": -0.37, "PBEsol": -0.38}], "agreement": {"margin": 0.1, "all methods": {"on_each_member's_sign": {"agree": 4, "disagree": 0}, "on_each_pair's_order": {"agree": 2, "disagree": 0, "too_close_to_tell": 4}}, "RPBE against r²SCAN": {"on_each_member's_sign": {"agree": 4, "disagree": 0}, "on_each_pair's_order": {"agree": 2, "disagree": 0, "too_close_to_tell": 4}, "mean_difference": -0.01, "mean_absolute_difference_as_percent_of_the_mean_size": 3.4, "mean_absolute_difference_in_changes_between_members_as_percent_of_their_mean_size": 14.7}, "PBEsol against r²SCAN": {"on_each_member's_sign": {"agree": 4, "disagree": 0}, "on_each_pair's_order": {"agree": 2, "disagree": 0, "too_close_to_tell": 4}, "mean_difference": -0.0275, "mean_absolute_difference_as_percent_of_the_mean_size": 9.3, "mean_absolute_difference_in_changes_between_members_as_percent_of_their_mean_size": 27.9}}}]}